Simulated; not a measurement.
{"formula": "Eu4NiRe2O12", "space_group": "R3m", "property": "relaxed structure and formation energy", "method": {"name": "r²SCAN+U (U = 2.4 eV on Ni)", "program": "dft", "known_error": "On oxides and halides with a U in our tests, it missed measured formation enthalpies by 0.03 eV per atom and volumes by 1% on average. Its competing phases and elements may have used any of our builds. Put on one zero, their energies agreed within 0.13 meV per atom in nine of ten, but about one magnetic run in fifty ended in another state."}, "notes": ["The values with spin–orbit coupling rest on a further run, with no atom moved and the spins started along c. All the others leave it out.", "The hull is built from a list of measured and predicted phases of these elements, in the same method. Most of those were relaxed by a learned potential and then loosely by DFT, which in a few left the potential's cell as it was.", "The energies of the metals with a U, and of O₂, F₂ and Cl₂, each have a shift that is fitted to measured formation enthalpies.", "The states at the Fermi level are averaged over about 0.1 eV.", "A label such as Eu1 counts that element's sites, in the structure's order.", "Our list of phases has no other structure of this formula, so none was compared.", "r²SCAN can make the volume of a compound of divalent Eu 5% too small.", "The magnetic orders were compared without spin–orbit coupling, which is strong on Re, and can change which is lowest.", "r²SCAN+U can choose the wrong magnetic order, or give one to a crystal that really has none."], "caution": "Some of these results are doubtful; see the notes after them.", "values": {"formation_energy_eV_per_atom": -2.511, "energy_above_hull_meV_per_atom": 121, "band_gap_eV": 0.0, "states_at_fermi_level_per_eV_per_atom": 0.64, "unenhanced_sommerfeld_coefficient_mJ_per_K2_per_mol_of_atoms": 1.5, "density_g_per_cm3": 8.65, "volume_Å3_per_atom": 12.43, "magnetic_order": "ferromagnetic", "kind_of_order_is_decided_in_this_method": false, "net_moment_μB_per_formula_unit": 30.0, "formation_energy_with_spin_orbit_eV_per_atom": -2.509, "band_gap_with_spin_orbit_eV": 0.0, "states_at_fermi_level_with_spin_orbit_per_eV_per_atom": 1.07, "dimensions_of_bonding": 3, "is_polar": true, "nearest_neighbours_Å": {"Re–O": 1.81, "Ni–O": 1.95, "Eu–O": 2.49}, "neighbours": {"Eu1 and Eu4": "12 O at 2.49 to 3.05 Å [EuO₁₂ cuboctahedron]", "Eu2 and Eu3": "12 O at 2.51 to 2.95 Å [EuO₁₂ anticuboctahedron]", "Ni": "6 O (3 at 1.95 and 3 at 2.08 Å) [NiO₆ octahedron, angles 81 to 97°]", "Re1": "6 O (3 at 1.81 and 3 at 1.94 Å) [ReO₆ octahedron, angles 84 to 95°]", "Re2": "6 O (3 at 1.83 and 3 at 2.01 Å) [ReO₆ octahedron, angles 85 to 100°]", "O1 and O3": "1 Re at 1.81 to 1.83 Å and 4 Eu at 2.49 to 2.95 Å", "O2 and O4": "1 Re at 1.94 to 2.01 Å, 1 Ni at 1.95 to 2.08 Å (Re–O–Ni 80 to 171°) and 4 Eu at 2.51 to 3.05 Å"}, "shortest_distances_of_other_pairs_Å": {"Ni–Re": 2.63, "Eu–Re": 3.25, "Eu–Ni": 3.28, "Eu–Eu": 3.77}, "lowest_mixture_of_other_formulas": [{"formula": "Eu2ReO6", "space_group": "P2_12_12_1", "share_of_atoms": 0.947, "formation_energy_eV_per_atom": -2.778, "structure_is_by_analogy": true}, {"formula": "Ni", "share_of_atoms": 0.053}], "energy_above_that_mixture_meV_per_atom": 121}, "structure": {"cell": {"a": 5.517, "c": 26.886}, "sites": [["Eu", "3a", 0, 0, 0], ["Eu", "3a", 0, 0, 0.1554], ["Eu", "3a", 0, 0, 0.4135], ["Eu", "3a", 0, 0, 0.565], ["Ni", "3a", 0, 0, 0.8687], ["Re", "3a", 0, 0, 0.2842], ["Re", "3a", 0, 0, 0.7708], ["O", "9b", 0.1609, 0.8391, 0.3197], ["O", "9b", 0.1702, 0.8298, 0.4844], ["O", "9b", 0.1695, 0.8305, 0.7387], ["O", "9b", 0.1758, 0.8242, 0.9053]], "relaxed_in": "r²SCAN+U (U = 2.4 eV on Ni)", "before_relaxation": {"source": "a guess, made by putting other elements into another crystal's structure, and relaxing or resizing it with learned potentials", "space_group": "R3m", "cell": {"a": 5.486, "c": 27.338}, "sites": [["Eu", "3a", 0, 0, 0], ["Eu", "3a", 0, 0, 0.1547], ["Eu", "3a", 0, 0, 0.4115], ["Eu", "3a", 0, 0, 0.5697], ["Ni", "3a", 0, 0, 0.8647], ["Re", "3a", 0, 0, 0.2801], ["Re", "3a", 0, 0, 0.7701], ["O", "9b", 0.1638, 0.8362, 0.3152], ["O", "9b", 0.1685, 0.8315, 0.4823], ["O", "9b", 0.1689, 0.8311, 0.7354], ["O", "9b", 0.1747, 0.8253, 0.9011]]}}, "notes_on_the_results": {"notes": ["DFT reaches this structure both by itself and after a learned potential has taken the relaxation's first steps. No distortion of lower symmetry was looked for, except any that an order of spins or orbitals brings, so the crystal may be unstable against one.", "Through its 12 O, each Eu shares faces with 7 Eu, 0 to 3 Ni and 3 to 4 Re, and corners with 9 Eu, 0 to 3 Ni and 0 to 3 Re. Through its 6 O, Ni shares faces with 7 Eu and 1 Re, and corners with 3 Eu and 3 Re. Through its 6 O, Re1 shares faces with 8 Eu, and corners with 3 Ni. Through its 6 O, Re2 shares faces with 6 Eu and 1 Ni, and corners with 6 Eu.", "The formation energy is relative to distorted bcc Eu (antiferromagnetic in r²SCAN), Ni's fitted energy, hcp Re and O₂'s fitted energy.", "The lowest calculated mixture of competing phases rests on the fitted energy of Ni, with which that metal's compounds are usually off by 0.1 eV for each of its atoms, and seldom by over 0.3. Alloys and other metal-rich compounds of Ni are left out in r²SCAN+U, and one of them might lower the mixture.", "The magnetic order is undecided, since the lowest states are too close to rank with confidence.", "The Re ions lie on a symmetry axis and, by a rough count from the net moment, may have their d level partly filled. Uniform strains that split it led to no clearly lower state, but no run started from a Jahn–Teller distortion that alternates from ion to ion. So r²SCAN+U could have missed a gap that needs such a distortion, or an order of the orbitals or charges.", "Occupations of the d shells' natural orbitals, out of 1 for each spin, with U = 2.4 eV on Ni: Ni, majority 0.99 × 5 and minority 0.99 × 2, 0.98, 0.17 × 2.", "The electrons with a U may settle in several states, and this is the lowest that a search found in this cell.", "Any gap is under 0.05 eV, as the valence and conduction bands touch or nearly do. r²SCAN puts europium's filled 4f states too high, which often closes a gap, and then makes its magnetic order unreliable. In that functional the crystal's electrons nearly fill whole bands, so the real one may well be a semiconductor.", "Spin–orbit coupling's change in the states at the Fermi level is so large that it may come from a sharp peak in the density of states, and is then unreliable."]}, "run_times": {"relaxation_and_ground_state": ["The learned potential PET-OMat, first guess at the structure, which DFT may not use (19 atoms): 12 s on 4 vCPUs (AMD EPYC).", "r²SCAN+U single point, 9 runs (19 atoms, spin-polarised): from 12 s (32 k-points) to 40 s (108 k-points, light settings) on 4 vCPUs, summing to 4.6 min.", "r²SCAN+U single point, 8 runs (spin-polarised): from 11 s (19 atoms, 108 k-points, light settings) to 4.5 min (76 atoms, 64 k-points, light settings) on 16 vCPUs, summing to 8.5 min.", "r²SCAN+U search for the lowest filling of the orbitals, 3 runs (19 atoms, 16 k-points, spin-polarised, light settings): 1.8 to 8.8 min each on 4 vCPUs, summing to 17 min.", "r²SCAN+U single point, 13 runs (19 atoms, spin-polarised): from 2.5 min (49 k-points) to 14 min (108 k-points, light settings) on 4 vCPUs (Intel Xeon), summing to 76 min.", "r²SCAN+U single point (19 atoms, 108 k-points, spin-polarised, light settings): 2.7 min on 16 vCPUs (Intel Xeon).", "r²SCAN+U relaxation, 2 runs (19 atoms, spin-polarised): 4.8 min (64 k-points, 10 steps) and 23 min (196 k-points, 15 steps) on 16 vCPUs (Intel Xeon).", "r²SCAN+U relaxation (19 atoms, 392 k-points, spin-polarised, 6 steps): 39 s on 16 vCPUs (AMD EPYC).", "r²SCAN+U single point with band energies, 2 runs (19 atoms, 392 k-points, spin-polarised): 31 s (bands at 98 k-points) and 50 s (bands at 6 k-points) on 16 vCPUs.", "r²SCAN+U single point with density of states (19 atoms, 108 k-points, 864-point k-mesh for the density of states, spin-polarised): 50 s on 16 vCPUs (Intel Xeon).", "r²SCAN+U+SOC single point with density of states (19 atoms, 108 k-points, 864-point k-mesh for the density of states): 10 min on 16 vCPUs (AMD EPYC).", "Together these used 20 vCPU-hours."]}}